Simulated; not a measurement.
{"series": "Reduction of Ti(IV) with 2 × L, at a net charge of 0, to Ti(III), with no proton", "what_changes": "the ligand L", "about": "These values are gathered from the members' own records, and the series may have further members that aren't given here. A pair of members is compared in the methods that have both. The methods disagree on it if two put it in opposite orders, each by more than any stated margin, and it's otherwise too close to tell if one is within that margin. Signs are counted likewise. A percentage is null where the mean size is within the margin. Agreement between methods doesn't show that they're right.", "quantities": [{"quantity": "standard potential against the hydrogen electrode, in V, with 12 outer waters", "methods_and_checks": ["Single points in def2-TZVPD and SMD water, with any CCSD(T) in a local approximation (DLPNO) and near its basis limit, on B3LYP-D4's structures and vibrations of the lowest forms that a learned potential proposed, at 25 °C. Any CCSD(T) has ωB97M-V's outer waters. All methods share their arrangements, which scatter by about 6 kJ/mol a solute, so small differences between members may be chance. Against 76 potentials that were measured, or follow from measured constants, ωB97M-V's values with 12 outer waters were 0.20 V off on average (34% of their mean size), with a mean error of +0.12. The other methods' average misses were: PBE0-D3(BJ) 0.19, r²SCAN-D4 0.31, CCSD(T) 0.08 (on 12). Between like-charged cases that differ only in the ion or the ligand, the 104 changes were off by 35% of their measured mean size, and 96% of the 83 of 0.2 V or more had the right sign. Within one oxidation state, the 46 changes were off by 14% of their measured mean size, and 100% of the 35 of 0.2 V or more had the right sign. The check of ωB97M-V, whose marks were 0.3 V, 50% and 85%, was passed."], "members": [{"member": "chloride", "note": "[TiOCl₂(H₂O)₃] + e⁻ ⇌ [TiCl₂(OH)₂(H₂O)₂]⁻. Its record lists a doubt.", "ωB97M-V": -0.29, "PBE0-D3(BJ)": -0.36, "r²SCAN-D4": -0.8}, {"member": "fluoride", "note": "[TiF₂(OH)₂(H₂O)₂] + e⁻ ⇌ [TiF₂(OH)₂(H₂O)₂]⁻.", "ωB97M-V": -0.47, "PBE0-D3(BJ)": -0.54, "r²SCAN-D4": -1.05}], "agreement": {"margin": 0.05, "all methods": {"on_each_member's_sign": {"agree": 2, "disagree": 0}, "on_each_pair's_order": {"agree": 1, "disagree": 0}}, "PBE0-D3(BJ) against ωB97M-V": {"on_each_member's_sign": {"agree": 2, "disagree": 0}, "on_each_pair's_order": {"agree": 1, "disagree": 0}, "mean_difference": -0.07, "mean_absolute_difference_as_percent_of_the_mean_size": 18.4, "mean_absolute_difference_in_changes_between_members_as_percent_of_their_mean_size": 0.0}, "r²SCAN-D4 against ωB97M-V": {"on_each_member's_sign": {"agree": 2, "disagree": 0}, "on_each_pair's_order": {"agree": 1, "disagree": 0}, "mean_difference": -0.545, "mean_absolute_difference_as_percent_of_the_mean_size": 143.4, "mean_absolute_difference_in_changes_between_members_as_percent_of_their_mean_size": 38.9}}}, {"quantity": "standard potential against the hydrogen electrode, in V, with no outer waters", "methods_and_checks": ["Single points in def2-TZVPD and SMD water, with any CCSD(T) in a local approximation (DLPNO) and near its basis limit, on B3LYP-D4's structures and vibrations of the lowest forms that a learned potential proposed, at 25 °C. Each species' form was chosen by ωB97M-V, allowing for outer waters, and so needn't be its lowest without them, or in another method. Against 76 potentials that were measured, or follow from measured constants, ωB97M-V's values with no outer waters were 0.47 V off on average (83% of their mean size), with a mean error of +0.43. The other methods' average misses were: PBE0-D3(BJ) 0.36, r²SCAN-D4 0.27, LC-ωPBE-D3(BJ) 0.44, CCSD(T) 0.29 (on 12). Between like-charged cases that differ only in the ion or the ligand, the 104 changes were off by 29% of their measured mean size, and 99% of the 83 of 0.2 V or more had the right sign. Within one oxidation state, the 46 changes were off by 18% of their measured mean size, and 100% of the 35 of 0.2 V or more had the right sign. The check of ωB97M-V, whose marks were 0.3 V, 50% and 85%, was missed."], "members": [{"member": "chloride", "note": "[TiOCl₂(H₂O)₃] + e⁻ ⇌ [TiCl₂(OH)₂(H₂O)₂]⁻. Its record lists a doubt.", "ωB97M-V": -0.13, "PBE0-D3(BJ)": -0.44, "r²SCAN-D4": -0.82, "LC-ωPBE-D3(BJ)": -0.27}, {"member": "fluoride", "note": "[TiF₂(OH)₂(H₂O)₂] + e⁻ ⇌ [TiF₂(OH)₂(H₂O)₂]⁻.", "ωB97M-V": -0.74, "PBE0-D3(BJ)": -1.06, "r²SCAN-D4": -1.52, "LC-ωPBE-D3(BJ)": -0.82}], "agreement": {"margin": 0.05, "all methods": {"on_each_member's_sign": {"agree": 2, "disagree": 0}, "on_each_pair's_order": {"agree": 1, "disagree": 0}}, "PBE0-D3(BJ) against ωB97M-V": {"on_each_member's_sign": {"agree": 2, "disagree": 0}, "on_each_pair's_order": {"agree": 1, "disagree": 0}, "mean_difference": -0.315, "mean_absolute_difference_as_percent_of_the_mean_size": 72.4, "mean_absolute_difference_in_changes_between_members_as_percent_of_their_mean_size": 1.6}, "r²SCAN-D4 against ωB97M-V": {"on_each_member's_sign": {"agree": 2, "disagree": 0}, "on_each_pair's_order": {"agree": 1, "disagree": 0}, "mean_difference": -0.735, "mean_absolute_difference_as_percent_of_the_mean_size": 169.0, "mean_absolute_difference_in_changes_between_members_as_percent_of_their_mean_size": 14.8}, "LC-ωPBE-D3(BJ) against ωB97M-V": {"on_each_member's_sign": {"agree": 2, "disagree": 0}, "on_each_pair's_order": {"agree": 1, "disagree": 0}, "mean_difference": -0.11, "mean_absolute_difference_as_percent_of_the_mean_size": 25.3, "mean_absolute_difference_in_changes_between_members_as_percent_of_their_mean_size": 9.8}}}]}